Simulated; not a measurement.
{"material": "amorphous Si₉₃Ti₇ oxide", "family": "silicate glasses and oxynitrides", "design": {"base": "Si", "second": "Ti", "second_percent": 7, "third": null, "third_percent": 0, "fourth": null, "fourth_percent": 0, "nitrogen": 0}, "nominal_atomic_percent": {"O": 66.67, "Si": 31.0, "Ti": 2.33}, "method": "One cell of this glass, which learned potentials quenched from the melt and DFT then relaxed. One cell's values scatter about the glass's. Springs kept the hot anions from pairing. So fast a quench leaves more disorder than a real glass has, and the composition may really crystallise or unmix. VASP then calculated the cells in r²SCAN+rVV10 at one k-point, without spin. A cell counts as relaxed if no force is over 0.15 eV/Å. A learned potential proposes how the ions follow a strain or a field, and directions in which it slides are pinned. That can leave one cell's modulus a fifth too high. The moduli are Voigt's averages, an upper bound. Neighbours are counted within 1.32 times the cation's usual distance to its three nearest anions, and their means are over the cations. The mean bond length averages each kind of bond's median. The formation energy is from the elements' crystals and molecules, whose runs had their own cutoff and k-meshes, with no correction. The electrons' responses are plain r²SCAN's. The spectrum is of independent electrons on a finer mesh, with the empty bands raised by HSE06's shift. Tauc's line is fitted where α is 30,000 to 100,000 per cm, and no gap is given where it ends well below the cells' lowest transitions. The index is at 633 nm, from ε∞ in a finite field, with that spectrum's dispersion.", "check_against_measurements": {"summary": "Against measurements on dense films and bulk glasses of oxides and oxynitrides, this method's mean error, and its root-mean-square error in a change, were: density 1% low and 5% (45 cases); Young's modulus 18% low and 21% (29 cases); index 1% high and 3% (34 cases); dielectric constant κ 3% low and 37% (76 cases); Tauc gap 13% low and 23% (31 cases, and 1 with no value). Over amorphous materials of all sorts, they were 1% high and 2% for 50 bond lengths, and 1% high and 13% for 53 coordination numbers. No formation energy or thermal conductivity was compared.", "properties": {"density": {"bar": "met", "least_change_taken_as_resolved": "12%"}, "Young's modulus": {"bar": "missed, with an error in a change of 21% (23% among films), against a bar of 11% and 64% for predicting no change", "least_change_taken_as_resolved": "26%"}, "refractive index": {"bar": "missed, with an error in a change of 4.1% among films, against a bar of 3.5% and 19% for predicting no change", "least_change_taken_as_resolved": "7%"}, "dielectric constant κ": {"bar": "missed, with an error in a change of 37% (45% among films), against a bar of 15% and 90% for predicting no change", "least_change_taken_as_resolved": "57%"}, "Tauc gap": {"bar": "missed, with an error in a change of 23%, against a bar of 9% and 39% for predicting no change", "least_change_taken_as_resolved": "26%"}, "mean bond length": {"bar": "missed, with an error in a change of 2.7% among films, against a bar of 2% and 22% for predicting no change", "least_change_taken_as_resolved": "4%"}, "mean coordination number": {"bar": "missed, with an error in a change of 13% (15% among films), against a bar of 10% and 69% for predicting no change", "least_change_taken_as_resolved": "17%"}}}, "atoms_in_the_cell": {"O": 68, "Si": 31, "Ti": 3}, "density_g_per_cm3": 2.03, "youngs_modulus_gpa": 58.167, "mean_coordination": 4.0, "mean_bond_length_angstrom": 1.64, "formation_energy_ev_per_atom": -2.995, "static_dielectric_constant": 3.595, "refractive_index": 1.45, "bulk_modulus_gpa": 36.205, "shear_modulus_gpa": 23.602, "electronic_dielectric_constant": 2.074, "hse06_gap_between_levels_at_gamma_ev": 5.759, "failures": [], "structure_from_the_learned_potential": {"cubic_cell_side_angstrom": 11.984, "positions_angstrom": {"O": [[11.606, 1.517, 11.531], [8.086, 5.7, 1.25], [11.4, 3.764, 5.671], [6.013, 0.388, 2.078], [3.399, 10.961, 8.367], [4.026, 3.429, 11.616], [9.428, 7.259, 8.041], [11.897, 7.936, 8.885], [11.72, 1.21, 6.022], [0.766, 3.142, 7.777], [0.17, 5.596, 3.986], [7.548, 9.411, 9.836], [10.026, 11.753, 0.577], [2.878, 10.461, 2.824], [7.981, 7.327, 11.256], [1.119, 10.106, 9.604], [3.836, 5.689, 10.308], [1.667, 0.987, 9.919], [5.171, 9.975, 0.575], [8.533, 2.356, 3.527], [10.835, 3.451, 3.134], [2.026, 8.919, 7.423], [10.593, 0.737, 2.931], [0.538, 11.524, 1.537], [7.792, 9.165, 7.273], [1.267, 11.362, 6.942], [1.814, 6.811, 2.408], [11.202, 7.376, 2.273], [5.695, 5.268, 0.254], [2.414, 7.803, 9.744], [0.855, 3.44, 10.418], [1.604, 0.118, 4.462], [6.932, 7.123, 8.718], [8.054, 11.626, 8.699], [11.491, 10.656, 5.072], [9.936, 9.761, 8.616], [8.549, 3.914, 9.436], [9.621, 5.39, 4.605], [7.687, 6.687, 6.097], [3.301, 10.425, 5.587], [7.287, 4.314, 4.88], [1.363, 8.799, 0.826], [8.893, 4.647, 7.018], [2.075, 1.959, 0.34], [4.089, 2.164, 2.06], [7.462, 3.453, 11.753], [2.731, 10.941, 11.654], [5.89, 4.222, 9.832], [5.502, 8.036, 10.808], [8.808, 8.199, 1.73], [1.749, 6.325, 11.764], [4.197, 0.364, 4.045], [1.49, 5.471, 9.118], [0.536, 8.253, 4.334], [10.617, 10.003, 2.317], [10.2, 2.541, 7.697], [5.942, 2.197, 4.057], [9.925, 8.587, 4.235], [7.116, 11.789, 11.25], [9.63, 2.301, 1.069], [6.922, 1.859, 9.615], [9.212, 1.218, 10.549], [4.514, 0.89, 11.796], [10.964, 4.707, 8.866], [11.113, 8.555, 6.547], [6.713, 3.819, 2.284], [6.339, 7.757, 1.307], [3.746, 7.728, 0.812]], "Si": [[10.098, 8.515, 2.611], [0.52, 4.182, 9.022], [2.587, 10.41, 7.054], [8.33, 10.039, 8.57], [2.166, 7.391, 0.937], [10.99, 4.541, 4.33], [1.36, 8.665, 8.89], [7.014, 4.539, 0.892], [11.27, 9.047, 5.047], [8.368, 5.264, 5.634], [11.556, 2.612, 6.784], [6.97, 7.934, 10.136], [7.916, 7.525, 7.466], [5.155, 8.365, 0.386], [7.156, 3.198, 3.708], [7.821, 7.256, 0.89], [10.598, 8.38, 8.048], [4.839, 4.661, 10.989], [1.066, 1.98, 11.052], [3.677, 2.119, 0.49], [7.223, 3.361, 10.138], [0.49, 11.837, 5.608], [10.081, 1.241, 11.894], [2.342, 6.27, 10.242], [10.943, 11.498, 1.889], [2.999, 11.292, 4.218], [7.82, 0.577, 10.011], [9.639, 3.967, 8.267], [0.459, 7.007, 3.268], [5.055, 1.288, 3.058], [9.904, 2.204, 2.675]], "Ti": [[2.391, 11.325, 9.907], [1.943, 10.455, 1.23], [5.736, 11.684, 0.422]]}}, "structure_relaxed_by_dft": {"cubic_cell_side_angstrom": 11.98, "positions_angstrom": {"O": [[11.604, 1.535, 11.507], [8.084, 5.701, 1.277], [11.396, 3.777, 5.688], [6.019, 0.387, 2.103], [3.404, 10.929, 8.326], [4.038, 3.419, 11.626], [9.409, 7.255, 8.064], [11.886, 7.923, 8.879], [11.724, 1.219, 6.009], [0.767, 3.135, 7.786], [0.181, 5.603, 3.997], [7.562, 9.392, 9.847], [10.035, 11.753, 0.559], [2.884, 10.452, 2.78], [7.95, 7.277, 11.237], [1.105, 10.115, 9.578], [3.822, 5.697, 10.343], [1.669, 0.978, 9.904], [5.151, 9.98, 0.605], [8.548, 2.344, 3.538], [10.852, 3.446, 3.147], [2.002, 8.898, 7.403], [10.615, 0.731, 2.919], [0.561, 11.541, 1.484], [7.795, 9.168, 7.281], [1.259, 11.345, 6.917], [1.816, 6.84, 2.415], [11.2, 7.369, 2.271], [5.691, 5.267, 0.285], [2.406, 7.815, 9.747], [0.902, 3.444, 10.422], [1.571, 0.085, 4.423], [6.901, 7.123, 8.704], [8.042, 11.625, 8.714], [11.442, 10.661, 5.077], [9.939, 9.763, 8.627], [8.536, 3.906, 9.432], [9.626, 5.392, 4.603], [7.699, 6.689, 6.093], [3.263, 10.386, 5.544], [7.302, 4.301, 4.889], [1.354, 8.817, 0.803], [8.91, 4.654, 7.021], [2.086, 1.937, 0.343], [4.088, 2.166, 2.082], [7.458, 3.456, 11.759], [2.771, 10.924, 11.597], [5.886, 4.245, 9.847], [5.486, 8.051, 10.808], [8.827, 8.219, 1.673], [1.723, 6.338, 11.763], [4.168, 0.36, 4.045], [1.491, 5.479, 9.114], [0.515, 8.266, 4.338], [10.656, 10.001, 2.297], [10.196, 2.535, 7.702], [5.948, 2.184, 4.077], [9.9, 8.597, 4.203], [7.138, 11.781, 11.269], [9.636, 2.302, 1.076], [6.896, 1.86, 9.635], [9.205, 1.244, 10.544], [4.532, 0.877, 11.829], [10.964, 4.691, 8.892], [11.068, 8.546, 6.539], [6.729, 3.793, 2.294], [6.344, 7.764, 1.303], [3.738, 7.727, 0.811]], "Si": [[10.101, 8.524, 2.58], [0.531, 4.18, 9.031], [2.574, 10.383, 7.024], [8.332, 10.04, 8.582], [2.155, 7.406, 0.936], [10.999, 4.545, 4.337], [1.348, 8.662, 8.88], [7.016, 4.537, 0.912], [11.232, 9.05, 5.044], [8.375, 5.264, 5.637], [11.553, 2.612, 6.787], [6.951, 7.923, 10.128], [7.902, 7.526, 7.469], [5.149, 8.372, 0.396], [7.166, 3.179, 3.723], [7.822, 7.25, 0.88], [10.583, 8.373, 8.052], [4.835, 4.669, 11.01], [1.081, 1.972, 11.045], [3.687, 2.112, 0.508], [7.21, 3.366, 10.145], [0.471, 11.829, 5.592], [10.083, 1.253, 11.884], [2.332, 6.281, 10.245], [10.965, 11.498, 1.864], [2.977, 11.27, 4.185], [7.813, 0.586, 10.022], [9.636, 3.964, 8.275], [0.459, 7.015, 3.275], [5.052, 1.283, 3.077], [9.919, 2.201, 2.681]], "Ti": [[2.4, 11.316, 9.863], [1.963, 10.467, 1.181], [5.76, 11.675, 0.451]]}}, "run_times": ["melt and quench on the learned potential PET-MAD-S 1.6 (with VASP's single points, to correct its pressure), 6 runs (99 to 102 atoms): 4,328 to 8,093 s each on 4 vCPUs (AMD EPYC).", "r²SCAN+rVV10 relaxation in VASP, 6 runs (99 to 102 atoms): 255 to 990 s each on 16 vCPUs (AMD EPYC, Intel Xeon).", "r²SCAN response to a field in VASP, 4 runs (99 to 102 atoms): 1,385 to 2,159 s each on 16 vCPUs (AMD EPYC).", "r²SCAN+rVV10 force constants in VASP, 4 runs (99 to 102 atoms): 479 to 1,034 s each on 16 vCPUs (AMD EPYC, Intel Xeon).", "r²SCAN+rVV10 elastic constants in VASP, 6 runs (99 to 102 atoms): 635 to 1,922 s each on 16 vCPUs (AMD EPYC, Intel Xeon).", "HSE06 levels in VASP, 4 runs (99 to 102 atoms): 116 to 192 s each on 16 vCPUs (AMD EPYC, Intel Xeon).", "r²SCAN optical spectrum in VASP, 4 runs (99 to 102 atoms): 381 to 863 s each on 16 vCPUs (AMD EPYC, Intel Xeon).", "r²SCAN response to a field in VASP (again, by damped steps, as the Born charges had missed their sum rule), 3 runs (99 to 102 atoms): 1,153 to 2,859 s each on 16 vCPUs (AMD EPYC, Intel Xeon)."]}